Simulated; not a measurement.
{"formula": "NbPd12Cu6", "space_group": "R-3", "property": "electric field gradients and quadrupole couplings", "method": {"name": "r²SCAN", "program": "our DFT code", "known_error": "In our tests on 74 crystals, 83 quadrupole couplings of various elements lay typically 10% from the measured ones, and within 25% four times in five, though small ones can be far off."}, "notes": ["The gradients are for atoms at rest. Vzz is the tensor's principal value of largest size. A coupling is the size of eQVzz/h, for the isotope's tabulated quadrupole moment Q (Stone, IAEA, INDC(NDS)-0833, 2021). A site's number counts its element's sites in the structure's order."], "caution": "Some of these results are doubtful; see the notes after them.", "values": {"sites": {"Nb": {"Vzz_1e21_V_per_m2": -1.63, "asymmetry": 0.0, "isotope": "93Nb", "quadrupole_coupling_size_MHz": 12.6, "highest_NQR_line_MHz": 2.1}, "Pd1": {"Vzz_1e21_V_per_m2": 6.46, "asymmetry": 0.44, "isotope": "105Pd", "quadrupole_coupling_size_MHz": 103, "highest_NQR_line_MHz": 29.9}, "Pd2": {"Vzz_1e21_V_per_m2": 6.55, "asymmetry": 0.53, "isotope": "105Pd", "quadrupole_coupling_size_MHz": 105, "highest_NQR_line_MHz": 29.9}, "Cu": {"Vzz_1e21_V_per_m2": 0.8, "asymmetry": 0.63, "Vzz_axis": "at 24° to its shortest bond (to Pd)", "isotope": "63Cu", "quadrupole_coupling_size_MHz": 4.25, "highest_NQR_line_MHz": 2.26}}}, "structure": {"cell": {"a": 11.758, "c": 6.688}, "sites": [["Nb", "3a", 0, 0, 0], ["Pd", "18f", 0.0133, 0.1403, 0.6666], ["Pd", "18f", 0.0669, 0.5614, 0.6708], ["Cu", "18f", 0.0349, 0.2809, 0.3272]], "relaxed_in": "r²SCAN", "starting_structure": "a calculated one from the Alexandria database"}, "ground_state": {"method": "r²SCAN", "program": "our DFT code", "energy_above_hull_meV_per_atom": 34, "magnetic_order": "none"}, "notes_on_the_results": {"notes": ["By Löwdin's projections, Cu's d orbitals hold 9.77 electrons, and dxy + dx²−y² − (dxz + dyz)/2 − dz² is +0.01, with z along the axis of Vzz. These counts move charge from anions to cations, so they compare only between sites with like neighbours, and to about 0.03 electron. A positive imbalance makes Vzz more positive, but uneven p orbitals, which aren't counted, often outweigh it.", "The gradient at Pd1 and Pd2 is what is left of large parts that cancel. In our repeats of gradients over 0.3 × 10²¹ V/m² that passed our other checks, our DFT code's and VASP's sizes differed by over a quarter at 3 of 36 sites of Pd and 12 of 55 of Pt.", "At Nb, Pd1 and Pd2, a coarser mesh of k-points may change the gradient by up to a quarter, or by 0.04 × 10²¹ V/m² where it is small."]}, "run_times": {"this_property": ["Our DFT code, r²SCAN single point with electric field gradients, 2 runs (19 atoms): 44 s (392 k-points) and 75 s (756 k-points) on 16 vCPUs (Intel Xeon).", "Our DFT code, r²SCAN single point (19 atoms, 392 k-points): 44 s on 16 vCPUs (Intel Xeon).", "Together these used 43 vCPU-minutes."]}}